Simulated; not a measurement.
{"step": "SiH2Cl2* → SiH2Cl* + Cl*", "covered_by": "Cl*, 8 in the cell, or 6.9 a nm²", "face": "NiSi(111)", "about": "Part of a network of reactions for the thermal atomic layer deposition of NiSi on itself. The slab was cut from the crystal at rev-vdW-DF2's lattice (a = 5.156, b = 3.364, c = 5.600 Å), and is 8.2 Å thick, with its lowest 57% of atoms held and Ni and Si outermost. In rev-vdW-DF2 it had the lowest surface energy, by only 1 to 3%, of 39 endings of 9 low-index faces that aren't polar, each in its smallest cell, at chemical potentials midway between those of the film's equilibria with its two neighbouring solids. In rev-vdW-DF2's tests of this slab with Cl, CO and an adatom, a finer k-mesh than the energies' moved an energy of adsorption by up to 0.01 eV (0.8%), a wider cell (where the site was the same) by 0.009 eV (0.7%), and more held layers by 0.03 eV (2.3%), where the percentages are of those energies' mean size.", "method": "Plane-wave PAW DFT in our DFT code. rev-vdW-DF2 made the structures and vibrations, from starts that learned potentials proposed, and r²SCAN+rVV10, optB88-vdW and RPBE are single points on those structures. optB88-vdW is close kin to rev-vdW-DF2, so their agreement shows little. RPBE has no dispersion, so it binds large fragments too weakly, to the slab and to each other. A star marks what is adsorbed. Energies are electronic, with no zero-point energy unless they say so. PET-MAD ran with D3 dispersion. The slab is Ni42Si48, with its lowest 51 atoms held, in a cell of 1.16 nm² by 27.5 Å, with a dipole correction. Its k-mesh is 2×2 shifted for structures and 3×3 shifted for energies, which are extrapolated from a Gaussian smearing of 0.2 eV. Each energy had a search for lower electronic states. rev-vdW-DF2's also tested for a magnet, and the other methods have spin only where it found one. In a bond or a structure the slab's atoms are marked (s) and the layer's (l), and z is from the slab's highest atom under the layer alone. Atoms count as bonded within 1.22 times the sum of their covalent radii plus 0.1 Å, and hollows of different stacking aren't told apart. Wavenumbers are with the slab held still, so by the reduced mass the stretch of a bond to one of its atoms is too low, by up to about half where that atom is much the lighter. The layer is held still too, so the stretch of a heavy atom's bond to one of its light atoms can be several times too low. The layer's copies are spectators, and whatever the equation names is added to them. Every structure has that same count, which stay whole on the slab but are arranged anew, and its energy is taken against the layer alone, as its own search arranged it, which needn't be the lowest way. What is added can squeeze the spectators into the rest of a small cell, which can cost more than on a wide face at this coverage. Only a metal atom that is added, bare or in a complex, may bond to spectators, and not if one of its ligands is their like. Any other bond to one counts as another species, and so as another step. Whether such a layer would form, or last at a process's temperature, isn't tested here. Each reactant and product is at its lowest found, in a cell of its own with the whole layer. But SiH2Cl2* was sought by landing the free molecule, so a lower form may lie behind a barrier. A path may pass through such a form, and the values still count from the given one.", "the_layer_alone_in_rev-vdW-DF2": {"copies_by_their_bonds": {"Cl to 1 Si": 6, "Cl to 1 Ni and 1 Si": 2}}, "search": "The learned potential PET-MAD began 18 scans and 40 guesses with the bonds half made, tried tops in 112 further arrangements of the spectators, and refined the lowest. DFT tried 1 of its lowest paths, and a lower one may exist. Moves between sites, of the spectators too, are taken to be faster than the step.", "known_errors": ["Against 15 barriers of small molecules on Ru, Rh, Ir and NiAl, derived from measurements (three are those of functionals that match molecular beams, one of them RPBE), the mean absolute error was 0.41 eV (46% of the mean size) in rev-vdW-DF2, 0.50 (55%) in r²SCAN+rVV10, 0.35 (39%) in optB88-vdW and 0.16 (18%) in RPBE. On average rev-vdW-DF2 put the 7 from the gas 0.56 eV (77%) too low, the 5 splittings on the surface 0.29 eV (31%) too low and the 3 recombinations 0.28 eV (22%) too high. In rev-vdW-DF2, 29 differences between them of over 0.2 eV (0.87 on average) were 58% off, and 86% had the right sign. So rev-vdW-DF2 missed our pass mark (0.2 eV and 25%, with differences under 50% off and 85% right in sign). RPBE met it. Trends between faces are barely tested. No measured case had a halogen, a precursor or a large ligand, or was on Mo or a silicide.", "That check is of clean faces. Among spectators only two values were checked, water's binding among O on Ru and CO's barrier to burning among O on Rh (with 0.44 of a layer, against the measured 0.5), and the mean absolute error was 0.18 eV (20% of the mean size) in rev-vdW-DF2, 0.33 (37%) in r²SCAN+rVV10, 0.18 (21%) in optB88-vdW and 0.27 (30%) in RPBE. These are too few for a pass.", "A lower arrangement may exist. A fragment that is no step's reactant has seldom had such a start.", "Of 161 random states and tops on covered faces, a search twice as long from another seed found one lower by over 0.1 eV for 29 (18%), by 1.12 eV at most, and only a higher one for 25. It found one for 1 of the 2 that had none.", "In 14 random cases with no spin in the narrower cells, VASP's r²SCAN+rVV10 gave the saddles' heights over their two ends within 0.008 eV of this program's on average (1.0% of their mean size), and 0.04 eV at worst."], "outcome": "The top is a saddle that was converged on DFT's forces, with a negative curvature along its mode. DFT relaxations from its two sides gave the structures before and after it. Those could stop at 0.05 eV/Å, so either may be a shelf and no true minimum.", "top_above_the_reactants_eV": {"covered": {"rev-vdW-DF2": 1.25, "r²SCAN+rVV10": 1.19, "optB88-vdW": 1.44, "RPBE": 2.18, "range": "0.99 eV, 65% of their mean size (0.25 eV without RPBE)"}, "clean": {"rev-vdW-DF2": 0.32, "r²SCAN+rVV10": 0.27, "optB88-vdW": 0.41, "RPBE": 0.51}}, "top_above_the_free_molecule_eV": {"covered": {"rev-vdW-DF2": 0.88, "r²SCAN+rVV10": 0.81, "optB88-vdW": 0.94, "RPBE": 2.39, "range": "1.58 eV, 126% of their mean size (0.13 eV without RPBE)", "signs": "agree"}, "clean": {"rev-vdW-DF2": -0.08, "r²SCAN+rVV10": -0.15, "optB88-vdW": -0.08, "RPBE": 0.72}}, "top_above_the_products_eV": {"covered": {"rev-vdW-DF2": 1.17, "r²SCAN+rVV10": 1.31, "optB88-vdW": 1.19, "RPBE": 1.29, "range": "0.14 eV, 11% of their mean size (0.14 eV without RPBE)"}, "clean": {"rev-vdW-DF2": 1.65, "r²SCAN+rVV10": 1.78, "optB88-vdW": 1.71, "RPBE": 1.72}}, "reaction_energy_eV": {"covered": {"rev-vdW-DF2": 0.09, "r²SCAN+rVV10": -0.12, "optB88-vdW": 0.24, "RPBE": 0.89, "range": "1.01 eV, 301% of their mean size (0.36 eV without RPBE)", "signs": "differ"}, "clean": {"rev-vdW-DF2": -1.33, "r²SCAN+rVV10": -1.51, "optB88-vdW": -1.31, "RPBE": -1.21}}, "rise_of_the_top_from_the_clean_face_eV": {"rev-vdW-DF2": 0.96, "r²SCAN+rVV10": 0.95, "optB88-vdW": 1.02, "RPBE": 1.67, "range": "0.72 eV, 63% of their mean size (0.07 eV without RPBE)", "signs": "agree"}, "rates": {"about": "By transition-state theory, at kT/h over the highest in free energy of the top and the two sides, with no tunnelling, diffusion or count of equivalent paths. Where two fragments meet, a constant is per site, and is to be multiplied by both coverages. The adsorbate's atoms vibrate harmonically on a rigid slab, with imaginary modes and those under 50 cm⁻¹ raised to that, which understates the entropy of what is loosely bound. They leave out the layer's own vibrations and the entropy of its arrangements.", "°C": [200, 300, 400], "forward": {"rev-vdW-DF2_zero_point_change_to_the_top_eV": -0.01, "rev-vdW-DF2_prefactor_over_the_top_at_300_°C_per_s": "7.2e+10", "log10_rate_constant_per_s": {"rev-vdW-DF2": [-2.3, -0.1, 1.6], "r²SCAN+rVV10": [-1.7, 0.5, 2.0], "optB88-vdW": [-4.3, -1.7, 0.2], "RPBE": [-12.2, -8.2, -5.4], "range": [10.5, 8.7, 7.4], "range_without_RPBE": [2.6, 2.2, 1.8]}}, "backward": {"rev-vdW-DF2_zero_point_change_to_the_top_eV": -0.01, "rev-vdW-DF2_prefactor_over_the_top_at_300_°C_per_s": "2.5e+12", "log10_rate_constant_per_s": {"rev-vdW-DF2": [0.1, 2.3, 3.8], "r²SCAN+rVV10": [-1.4, 1.0, 2.7], "optB88-vdW": [-0.2, 2.0, 3.6], "RPBE": [-1.2, 1.2, 2.9], "range": [1.5, 1.3, 1.1], "range_without_RPBE": [1.5, 1.3, 1.1]}}, "from_the_gas": {"about": "Of an ideal gas that is trapped at every collision, and then either leaves or takes this step, on 15 sites a nm². It assumes a free way to where the path begins, which may be a ready hole in the layer, so the real chance may be orders of magnitude lower.", "collisions_per_site_and_s_at_10_Pa": [8000.0, 7300.0, 6700.0], "log10_chance_per_collision_if_the_way_in_is_free": {"rev-vdW-DF2": [-14.8, -13.0, -11.7], "r²SCAN+rVV10": [-14.0, -12.4, -11.2], "optB88-vdW": [-15.4, -13.5, -12.1], "RPBE": [-30.8, -26.2, -23.0], "range": [16.8, 13.8, 11.8], "range_without_RPBE": [1.4, 1.1, 0.9]}}}, "in_rev-vdW-DF2": {"apart": {"SiH2Cl2*": "it lies clear of the slab", "Cl*": "Cl to 1 Si", "SiH2Cl*": "Si to 1 Ni and 1 Si; H to 1 Ni"}, "along_the_path": {"before": {"eV_against_the_top_on_the_structures_mesh": -1.06, "parting_Si2–Cl5_Å": 2.04, "bonded": "H to 1 Ni"}, "top": {"eV_against_the_top_on_the_structures_mesh": 0.0, "parting_Si2–Cl5_Å": 2.62, "bonded": "Si to 1 Ni and 1 Si; H to 1 Ni; Cl to 1 Si"}, "after": {"eV_against_the_top_on_the_structures_mesh": -0.2, "parting_Si2–Cl5_Å": 3.18, "bonded": "Si to 1 Ni and 1 Si; H to 1 Ni; Cl to 1 Si"}}, "at_the_top": {"bonds_to_the_slab_Å": {"Si2–Ni(s)": [2.34], "Si2–Si(s)": [2.44], "H4–Ni(s)": [1.61], "Cl5–Si(s)": [2.26]}, "own_bonds_Å": {"Cl1–Si2": 2.06, "Si2–H3": 1.47, "Si2–H4": 1.63, "Si2–Cl5": 2.62}, "bader_charge_e": -0.31, "bader_charges_e": {"Cl1": -0.71, "Si2": 2.08, "H3": -0.55, "H4": -0.47, "Cl5": -0.66}, "work_function_eV": {"the_layer_alone": 5.57, "with_it": 5.53}, "wavenumbers_cm-1": "152i 80 87 114 162 197 233 249 515 618 678 789 1282 1564 2208", "to_the_nearest_spectators_Å": ["H3–Cl(l) 2.40", "Cl5–Cl(l) 3.03", "Cl5–Cl(l) 3.20"], "structure_Å": "Cl1 0.00 0.00 3.25; Si2 0.95 1.01 1.73; H3 2.37 0.86 2.12; H4 -0.33 1.95 1.41; Cl5 1.92 3.42 2.03; Si(s) 1.34 0.02 -0.47; Ni(s) -0.10 1.87 -0.17; Si(s) 1.81 3.45 -0.23; Cl(l) 4.76 0.94 2.05; Cl(l) 4.80 4.34 2.01; Cl(l) -1.15 4.36 2.04"}}, "notes": ["On the clean face, the saddle's mode hardly changes the reacting Si–Cl distance, so it's mainly another motion, such as a turn, a slide or an approach to the slab.", "The two faces' tops are bound in unlike ways, so their difference includes a change of path.", "In RPBE the reactant lies above the free molecule at this structure, so barriers and rates from that state mean little there."], "run_times": ["a search for a fragment's layers with the learned potential PET-MAD (106 atoms): 2,197 s on 16 vCPUs (AMD EPYC).", "anneals by molecular dynamics, and relaxations with a learned potential, and not DFT (98 atoms): 112 s on one shared H100.", "relaxations with a learned potential, and not DFT (98 atoms): 1 s on one shared H100.", "rev-vdW-DF2 relaxation of a slab in our DFT code, 5 runs (98 atoms): 70 to 90 s each on 16 vCPUs (AMD EPYC).", "rev-vdW-DF2 single point on a slab in our DFT code, with a search for lower electronic states, 4 runs (98 to 103 atoms): 77 to 908 s each on 16 vCPUs (AMD EPYC, Intel Xeon).", "a search for a fragment's poses with the learned potential PET-MAD (95 atoms): 630 s on 16 vCPUs (AMD EPYC).", "a search for a step's saddles with the learned potential PET-MAD, 2 runs (95 to 103 atoms): 1,478 to 1,776 s each on 16 vCPUs (AMD EPYC, Intel Xeon).", "a search for a fragment's poses among spectators with the learned potential PET-MAD (103 atoms): 252 s on 16 vCPUs (AMD EPYC).", "rev-vdW-DF2 search for a saddle and its ends in our DFT code, with the learned potential PET-MAD choosing the steps (103 atoms): 864 s on 16 vCPUs (Intel Xeon).", "r²SCAN+rVV10 single point on a slab in our DFT code, with a search for lower electronic states, 2 runs (98 to 103 atoms): 129 to 269 s each on 16 vCPUs (AMD EPYC).", "optB88-vdW single point on a slab in our DFT code, with a search for lower electronic states, 2 runs (98 to 103 atoms): 130 to 208 s each on 16 vCPUs (Intel Xeon).", "RPBE single point on a slab in our DFT code, with a search for lower electronic states, 2 runs (98 to 103 atoms): 84 to 156 s each on 16 vCPUs (Intel Xeon).", "rev-vdW-DF2 force constants of an adsorbate by finite differences in our DFT code (103 atoms): 424 s on 16 vCPUs (AMD EPYC)."]}